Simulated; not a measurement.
{"formula": "MgNi2O4", "space_group": "I4_1/a", "property": "band gap and magnetic moments under pressure", "method": {"name": "r²SCAN+U (U = 2.4 eV on Ni), from cells of slightly less and more volume with the shape and atoms relaxed, at 0 K", "program": "dft", "known_error": "In our tests of r²SCAN on nine mostly stiff crystals without moments, the gap's dE/d ln V was on average 1.0 eV from the measured one and its dE/dP 7 meV per GPa, though a soft crystal's error per GPa can be many times that, and those tests say nothing of a magnet's slopes."}, "notes": ["The remaining notes are on the crystal's structure and ground state.", "In our tests on oxides, the gap in r²SCAN with a U missed measured ones by 0.5 eV on average, and was about as often too wide as too narrow.", "r²SCAN+U can choose the wrong magnetic order, or give one to a crystal that really has none.", "With a U, an order of the d orbitals can distort a crystal far more than it really does."], "caution": "Some of these results are doubtful; see the notes after them.", "structure": {"origin_choice": 2, "cell": {"a": 5.871, "c": 8.059}, "sites": [["Mg", "4a", 0, 0.25, 0.125], ["Ni", "8d", 0, 0, 0.5], ["O", "16f", 0.0266, 0.0212, 0.7339]], "relaxed_in": "r²SCAN+U (U = 2.4 eV on Ni)", "starting_structure": "a calculated one from the Materials Project"}, "values": {"gap_slope_with_pressure_meV_per_GPa": 5.6, "gap_slope_with_log_volume_eV": -0.99, "least_direct_gap_slope_with_log_volume_eV": -1.4, "log_moment_slope_with_log_volume": 0.99, "hydrostatic_bulk_modulus_GPa": 177}, "ground_state": {"method": "r²SCAN+U", "program": "dft", "energy_above_hull_meV_per_atom": 33, "band_gap_eV": 0.38, "magnetic_order": "ferromagnetic"}, "notes_on_the_results": {"notes": ["With 1% less and more volume (steps of 0.01 in ln V), and the shape and atoms relaxed, in the same magnetic order, the pressure changes by +1.81 and −1.73 GPa, which is a bulk modulus of 177 GPa. Each 1% of volume changes a by 0.37% and c by 0.26%.", "The r²SCAN+U gap changes by +10 meV when squeezed and by −10 meV when stretched, so dE/d ln V is −0.99 eV and dE/dP is 5.6 meV per GPa.", "The least direct gap changes by +14 meV when squeezed and by −14 meV when stretched, so its dE/d ln V is −1.40 eV and its dE/dP is 7.9 meV per GPa.", "The integral of the spin density's size, which is 0.35 μB per atom, changes by −0.97% when squeezed and by +1.01% when stretched, so d ln m/d ln V is 0.99. The net moment doesn't change.", "A slope of under 1 eV in the volume is within the method's error, so even its sign is unsure.", "The remaining notes are on the crystal's structure and ground state.", "The crystal's relaxation began in space group C2/m with 14 atoms in the primitive cell, and ended within 0.03 Å of the higher symmetry of space group I4_1/a.", "Another structure of this formula, one from our own calculations in space group Imma, lies 30 meV per atom below the crystal."]}, "run_times": {"this_property": ["r²SCAN+U relaxation in a fixed cell, 9 runs (14 atoms, 7×7×7 k-mesh, spin-polarised): from 27 s (2 steps) to 76 s (5 steps) on 16 vCPUs (AMD EPYC), summing to 7.7 min.", "r²SCAN+U single point with band energies, 3 runs (14 atoms, 7×7×7 k-mesh, spin-polarised): from 29 s (bands at 123 k-points) to 30 s (bands at 124 k-points) on 16 vCPUs (AMD EPYC), summing to 88 s.", "Together these used 2.5 vCPU-hours."]}}